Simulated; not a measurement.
{"formula": "CoRu2Ir9", "space_group": "P4/mmm", "property": "magnetic ground state among collinear orders", "method": {"name": "r²SCAN", "program": "dft", "known_error": "On metals of V to Ni other than oxides and halides in our tests, it told rightly whether a magnet has a net moment or is an antiferromagnet in 82 of 96, made strong magnets' net moments 14% too large on average, and gave moments to 13 of 22 that have no magnetic order. Its competing phases and elements may have used any of our builds. Put on one zero, their energies agreed within 0.13 meV per atom in nine of ten, but about one magnetic run in fifty ended in another state."}, "notes": ["The moments are spins alone, and a site's is that within a sphere whose radius is about 0.4 of its atom's shortest bond.", "A label such as Ir4 counts that element's sites, in the structure's order.", "The values with spin–orbit coupling rest on a further run, with no atom moved and the spins started along c. All the others leave it out.", "r²SCAN puts the magnetic metals Cr, Fe and Co too low in energy beside many of their compounds, so one that has been made can seem unstable, most of all where that element is among its competing phases.", "Plain r²SCAN's moments in the antiferromagnetic metals that we tested were about right where the measured ones are large, but 1 to 2 μB too high where those are about 2 μB or less. Plain r²SCAN also gives moments, small or large, to many metals that have no magnetic order."], "caution": "Some of these results are doubtful; see the notes after them.", "values": {"magnetic_order": "antiferromagnetic", "kind_of_order_is_decided_in_this_method": true, "net_moment_μB_per_formula_unit": 0.0, "site_moments_μB": {"Co": [2.01, -2.01], "Ru": [0.05, -0.05], "Ir4": [0.07, -0.07, 0.0]}, "with_spin_orbit": {"sizes_of_spin_moments_μB": {"Co": 1.98}}, "without_it_on_the_same_k_points": {"sizes_of_spin_moments_μB": {"Co": 2.0}}, "list_of_orders": [{"order": "the ground state's order (spins opposed in half of the Co–Co pairs at 3.82 Å and all at 11.42 Å)", "energy_meV_per_magnetic_atom": -117}, {"order": "spins opposed in half of the Co–Co pairs at 3.82 Å and none at 11.42 Å", "energy_meV_per_magnetic_atom": -114}, {"order": "spins opposed in none of the Co–Co pairs at 3.82 Å and all at 11.42 Å", "energy_meV_per_magnetic_atom": -6.3}, {"order": "parallel spins", "energy_meV_per_magnetic_atom": 0}, {"order": "spins opposed in all of the Co–Co pairs at 3.82 Å and all at 11.42 Å", "energy_meV_per_magnetic_atom": 8.6}]}, "structure": {"cell": {"a": 3.815, "c": 11.431}, "sites": [["Co", "1a", 0, 0, 0], ["Ru", "2g", 0, 0, 0.3284], ["Ir", "1c", 0.5, 0.5, 0], ["Ir", "2e", 0, 0.5, 0.5], ["Ir", "2h", 0.5, 0.5, 0.3341], ["Ir", "4i", 0, 0.5, 0.1655]], "relaxed_in": "r²SCAN", "starting_structure": "a calculated one from the Alexandria database"}, "ground_state": {"method": "r²SCAN", "program": "dft", "energy_above_hull_meV_per_atom": 9}, "notes_on_the_results": {"notes": ["By their coarse meshes of k-points, the list's energies can be several meV off.", "Spins are opposed in half of the Co–Co pairs at 3.82 Å and in all at 5.40 Å. The spins form alternating (101) layers, 3.6 Å apart.", "This is the lowest state found from seven collinear starts. The list's distances and energies, per Co, are from rougher runs with fewer k-points, on the structure relaxed from parallel spins. With the two compared states relaxed and with the full k-points, this state lies 104 meV per Co below parallel spins. The list leaves out further states, from +8.9 up."]}}